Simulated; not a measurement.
{"formula": "YH3", "space_group": "P6_3cm", "property": "dielectric response", "method": {"name": "r²SCAN perturbation theory, at 0 K", "program": "dft", "known_error": "In our tests against measurements, in r²SCAN, electronic permittivities were typically 5% off (81 crystals)."}, "caution": "Some of these results are doubtful; see the notes after them.", "structure": {"cell": {"a": 6.331, "c": 6.607}, "sites": [["Y", "6c", 0.3292, 0, 0], ["H", "2a", 0, 0, 0.0651], ["H", "4b", "1/3", "2/3", 0.4545], ["H", "6c", 0.3001, 0, 0.3403], ["H", "6c", 0.3571, 0, 0.6586]], "relaxed_in": "r²SCAN", "starting_structure": "a calculated one from the Materials Project"}, "values": {"static_permittivity": null, "electronic_permittivity": null, "ionic_permittivity": null, "refractive_index": null, "principal_refractive_indices": null, "birefringence": null, "reflectance_below_the_gap": null, "electronic_polarisability_Å3_per_formula_unit": null, "static_permittivity_tensor": null, "electronic_permittivity_tensor": null, "born_charges_e": null, "infrared_active_frequencies_cm-1": null, "permittivity_that_each_adds": null, "other_optical_frequencies_cm-1": null, "highest_polar_longitudinal_frequency_cm-1": null}, "ground_state": {"method": "r²SCAN", "program": "dft", "energy_above_hull_meV_per_atom": 0, "magnetic_order": "none"}, "notes_on_the_results": {"notes": ["The numbers that follow are only as calculated, and are too unsure to count as results. In r²SCAN the least direct gap is only 0.14 eV, under our limit of 0.3 eV, below which the response to a field may not be converged.", "Electronic permittivity ε∞, with the ions held: 6.83 in the plane of a and b and 6.52 along c, with a mean of 6.73. Well below the gap and above the vibrations, the mean gives a refractive index of 2.594, and the birefringence is 0.061, with the lower index for a field along c. The least direct gap is only 0.14 eV in r²SCAN, whose gaps are usually too narrow, so the electronic permittivity and the figures that grow with it may be too large. In our tests r²SCAN's ε∞ was 7% above measurement in GaAs, but 29% in Cu₂O, whose band edge has d states.", "Born charges in e, as means over directions: Y +3.33 (principal values +3.01, +3.44 and +3.55), H1 −1.04 (principal values −1.31, −1.31 and −0.50), H2 −1.05 (principal values −1.32, −1.32 and −0.50), H3 −1.15 (principal values −1.29, −1.22 and −0.94), H4 −1.14. For a shift and a field along c they are +3.02, −0.50, −0.50, −1.27 and −1.25.", "The static permittivity is too unsure to count as a result. A vibration at Γ is imaginary, at 263i cm⁻¹, so in r²SCAN the crystal would distort, unless zero-point motion or heat holds it. The ions' response holds only at a minimum. Moving the atoms along the vibration at 263i cm⁻¹ would lower the space group to P6_3. As calculated, the static permittivity would be 16.8 in the plane of a and b and 13.8 along c, with a mean of 15.8.", "Optical vibrations at Γ, without the longitudinal shift, run from 263i to 1373 cm⁻¹, and number 69. The lowest optical vibration's kinetic energy is 77% H and 23% Y, and the highest one's 100% H. With the field that a long polar wave brings, the highest frequency in any direction is 1399 cm⁻¹.", "By site, the lowest vibration's kinetic energy is 52% H4, 23% Y and 19% H2.", "The remaining notes are on the crystal's structure and ground state.", "In r²SCAN, a gap as narrow as this crystal's is often half the real one, or less."]}, "run_times": {"this_property": ["r²SCAN DFPT Γ-point phonons, permittivity and Born charges with their ground state (24 atoms, 6×6×6 k-mesh, further k-points of its own for the field's response): 1.7 min on 16 vCPUs (AMD EPYC)."]}}